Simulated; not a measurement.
{"formula": "YAgSn2Se4", "space_group": "P2/m", "property": "spin–orbit splittings at the band edges", "method": {"name": "r²SCAN with spin–orbit coupling", "program": "dft", "known_error": "In our tests on 11 semiconductors with no atom heavier than tellurium, r²SCAN's split-off energies were typically 5% under the measured ones (in Carrier and Wei, arXiv:cond-mat/0403409), while its gaps are usually too narrow, and its spin splittings have had only one test against measurement (Sakano et al., arXiv:1205.3005)."}, "notes": ["The bands, and so the gap, were made self-consistent with spin–orbit coupling, with no atom moved.", "The crystal has an inversion, which with time reversal keeps every level twofold, so no band's spins are split.", "Coordinates of k are in the reciprocal axes of the conventional cell.", "The remaining notes are on the crystal's structure and ground state.", "r²SCAN+rVV10 puts Cu's and Ag's filled d levels too high, so such a compound's gap is typically 0.6 to 1.1 eV too narrow, and can close."], "values": {"r²SCAN_gap_without_the_coupling_eV": 0.67, "r²SCAN_gap_with_the_coupling_eV": 0.64, "valence_top_at": "zone-boundary point k = (0, 0.5, 0)", "conduction_bottom_at": "zone-boundary point k = (0, 0, 0.5)", "valence_spin_splitting_meV": 0, "valence_spin_splitting_coefficient_α_eV_Å": 0, "conduction_spin_splitting_meV": 0, "conduction_spin_splitting_coefficient_α_eV_Å": 0}, "structure": {"cell": {"a": 7.089, "b": 4.146, "c": 7.337, "beta": 109.34}, "sites": [["Ag", "1a", 0, 0, 0], ["Y", "1e", 0.5, 0.5, 0], ["Sn", "1f", 0, 0.5, 0.5], ["Sn", "1g", 0.5, 0, 0.5], ["Se", "2m", 0.259, 0, 0.7625], ["Se", "2n", 0.2474, 0.5, 0.2353]], "relaxed_in": "r²SCAN+rVV10", "starting_structure": "a calculated one from the Alexandria database"}, "ground_state": {"method": "r²SCAN+rVV10", "program": "dft", "energy_above_hull_meV_per_atom": 87, "magnetic_order": "none"}, "notes_on_the_results": {"notes": ["Without the coupling, neither edge is a threefold level that lies clear of the other bands, so no split-off energy is given."]}, "run_times": {"this_property": ["r²SCAN single point, 2 runs (8 atoms): 7 s (48 k-points) and 15 s (200 k-points) on 4 vCPUs (AMD EPYC).", "r²SCAN single point with band energies (8 atoms, 120 k-points, bands at 193 k-points): 10 s on 16 vCPUs (AMD EPYC).", "r²SCAN single point with band energies (8 atoms, 120 k-points, bands at 27 k-points): 14 s on 4 vCPUs (AMD EPYC).", "r²SCAN+SOC single point with band energies (8 atoms, 80 k-points, with a search for the band edges over many further k-points): 16 s on 16 vCPUs (AMD EPYC).", "Together these used 9.3 vCPU-minutes."]}}